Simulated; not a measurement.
{"series": "Scattering at PtAl2(110), with about 8 annealed adsorbed atoms on each nm²", "what_changes": "the element", "about": "These values are gathered from the members' own records, and the series may have further members that aren't given here. A pair of members is compared in the methods that have both. The methods disagree on it if two put it in opposite orders, each by more than any stated margin, and it's otherwise too close to tell if one is within that margin. Signs are counted likewise. A percentage is null where the mean size is within the margin. Agreement between methods doesn't show that they're right.", "quantities": [{"quantity": "drift_lost", "methods_and_checks": ["Plane-wave PAW DFT in the DFT code gave the probabilities with which the face reflects each Bloch state at the Fermi level of a half-infinite crystal into each other one. Boltzmann's equation then gave what that costs a current along the face, with the crystal's own band velocities and one mean free path for all states. Nothing is fitted. Structures were relaxed in r²SCAN (with rVV10 under a sheet), in cells about 1 nm wide, but for steps and ordered layers. A learned potential first relaxed any defects and roughness, and annealed or melted any cover that was laid at random, which may have ordered. All methods share those structures. Faces and their endings were chosen by their geometry, and not by their energies. drift_lost is 0 for a face that keeps every electron's velocity along it, and 1 for a diffuse one, and it passes 1 where electrons are turned back. One minus it is the specularity that gives a thick film the same resistivity under Fuchs' boundary condition on this crystal's own Fermi surface. That isn't the one that the free-electron formula would fit, nor the share that keeps its wavevector. The added resistivity times the thickness is for one such face on a film that is much thicker than the mean free path, and doesn't depend on that path. Both are means over the current's directions in the face, unless one is named. A point defect's cross-section is the rise in drift_lost over the flat bare face's, times the area for each defect. The atoms are frozen. Left out are roughness on scales beyond the cell, any conduction by surface states or by a covering layer itself, collisions while an electron lingers at the face, and a thin film's own quantised bands. This method missed its lab check. The main method differed from 14 measured rises in resistivity of thin single-crystal films, of 6 elemental metals, by a factor of 1.8 on average (all too low), with a guessed roughness or cover and the other face diffuse. In the one magnet it was over fourfold too low. It differed from 12 measured effects of covering or roughening a face by a factor of 2.0 on average, and on differences between one metal's covers did hardly better than predicting none. Nearly all of those measurements are from one laboratory. No compound has a firm check. Earlier calculations of scattering at faces missed too. For adsorbates in eight small cells, a cutoff of 570 eV, a thicker slab and a denser self-consistent mesh each moved drift_lost by at most 1.5%, four times the summed k-points by at most 3% (but one bare face's by 7%), and a deeper and finer relaxation by at most 6%. Cells 1.5 times as wide moved it by at most 3% for four rough faces and by +13% for an oxidised one, and raised four lone adsorbates' cross-sections by 0 to 23%. A smearing of 0.2 eV can itself change a face's reflections. Quantum wave packets, in tight-binding models fitted to DFT, were run on wide unrelaxed films 4 to 10 nm thick, with a lifetime of 15 fs. Their rise over the bulk's resistivity was the following multiple of this model's for the same finite film: 1.07 to 1.4 for rough Cu(111) and Cu(100), 1.4 to 1.6 for rough Rh(111), 1.6 to 2.4 for rough Mo(100), 0.8 to 0.9 for flat Cu(111), 1.2 to 1.3 for flat Rh(111), and 1.6 to 1.9 for flat Mo(100). On flat Cu(100) they gave a rise of 2 to 4%, where this model gives under 0.5%."], "members": [{"member": "flat and bare", "r²SCAN": 0.364, "PBEsol": 0.358, "LAK": 0.356, "PBEsol+SOC": 0.342}, {"member": "about 8 O atoms on each nm², laid at random and annealed", "r²SCAN": 0.852, "PBEsol": 0.85, "LAK": 0.847, "PBEsol+SOC": 0.852}], "agreement": {"margin": 0.02, "all methods": {"on_each_member's_sign": {"agree": 2, "disagree": 0}, "on_each_pair's_order": {"agree": 1, "disagree": 0}}, "PBEsol against r²SCAN": {"on_each_member's_sign": {"agree": 2, "disagree": 0}, "on_each_pair's_order": {"agree": 1, "disagree": 0}, "mean_difference": -0.004, "mean_absolute_difference_as_percent_of_the_mean_size": 0.7, "mean_absolute_difference_in_changes_between_members_as_percent_of_their_mean_size": 0.8}, "LAK against r²SCAN": {"on_each_member's_sign": {"agree": 2, "disagree": 0}, "on_each_pair's_order": {"agree": 1, "disagree": 0}, "mean_difference": -0.0065, "mean_absolute_difference_as_percent_of_the_mean_size": 1.1, "mean_absolute_difference_in_changes_between_members_as_percent_of_their_mean_size": 0.6}, "PBEsol+SOC against r²SCAN": {"on_each_member's_sign": {"agree": 2, "disagree": 0}, "on_each_pair's_order": {"agree": 1, "disagree": 0}, "mean_difference": -0.011, "mean_absolute_difference_as_percent_of_the_mean_size": 1.8, "mean_absolute_difference_in_changes_between_members_as_percent_of_their_mean_size": 4.5}}}]}